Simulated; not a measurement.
{"formula": "Pd6AuBi3", "space_group": "C2/m", "property": "optical response and colour of a metal", "method": {"name": "r²SCAN", "program": "dft", "known_error": "In our tests on 21 metals, its reflectance near 633 nm missed the measured one by 4 percentage points in the median, but by 19 to 28 in copper, TiN and AuAl₂, and in an earlier test by 38 in VN."}, "notes": ["The spectrum is that of independent particles, without local fields or spin–orbit coupling. The free electrons' damping isn't calculated, but taken as 0.1 eV. The transitions between bands are smeared by 0.1 eV, and their lifetimes, which would smooth peaks and dips, are left out.", "A reflectance is a flat surface's at normal incidence, and the colour is that of its mirror reflection in daylight. They and ε are means over polarisations. The film is free-standing and has that mean ε, and the sunlight is AM1.5G. The sphere is far smaller than the wavelength, and a value for a range is a mean over photon energy.", "The lowest plasmon is taken as the first energy at which ε₁ rises through zero with an ε₂ under 2, or under 5 if that zero is sharp."], "values": {"unscreened_plasma_energy_of_free_electrons_eV": 4.03, "least_unscreened_plasma_energy_over_polarisations_eV": 3.61, "polarisation_of_plasmon_and_onset": "in the direction in which the crystal conducts best", "lowest_plasmon_eV": null, "interband_onset_eV": null, "reflectance_percent": {"450 nm": 56, "550 nm": 57, "633 nm": 59, "650 nm": 59}, "permittivity_at_633_nm": {"ε1": -4.7, "ε2": 20}, "interband_ε2": {"0.5 eV": 67, "0.75 eV": 44, "1 eV": 39, "1.25 eV": 36, "1.5 eV": 30, "2 eV": 20, "3 eV": 12, "5 eV": 6.7}, "plasmonic_quality_−ε1/ε2_at_633_nm": 0.23, "colour_CIELAB": {"L*": 80, "a*": 1, "b*": 1, "C*": 2}, "sunlight_absorbed_by_an_opaque_piece_percent": 38, "daylight_through_a_10_nm_film_percent": 23, "width_of_hyperbolic_range_eV": 0.0, "absorption_of_a_small_sphere_in_water_um2_per_um3": {"400 to 700 nm": 16, "700 to 1350 nm": 4.7}, "mean_interband_ε2_from_800_to_2500_nm": 41}, "structure": {"cell": {"a": 14.296, "b": 5.869, "c": 4.734, "beta": 92.08}, "sites": [["Pd", "4i", 0.3187, 0, 0.2483], ["Pd", "8j", 0.1408, 0.2536, 0.2439], ["Au", "2a", 0, 0, 0], ["Bi", "2d", 0, 0.5, 0.5], ["Bi", "4i", 0.1839, 0, 0.741]], "relaxed_in": "r²SCAN", "starting_structure": "a calculated one from the Alexandria database"}, "ground_state": {"method": "r²SCAN", "program": "dft", "energy_above_hull_meV_per_atom": 92, "magnetic_order": "none"}, "notes_on_the_results": {"notes": ["The free electrons' plasma energy is 4.03 eV (4.7 at 13° from c, 3.7 along b and 3.6 at 15° from a). The plasmon is given for light polarised in the direction in which the crystal conducts best. That polarisation's ε₁ first rises through zero at 9.22 eV, but with an ε₂ of 2.4 that is too damped to count as a plasmon. With such a loss a zero counts only if its width is under a fifth of its energy, and this one's width is 8.59 eV. That polarisation has no plasmon up to 24 eV.", "For light polarised in the direction in which the crystal conducts best, the ε₂ of the transitions between bands is already over 1 at 0.3 eV, the lowest energy that is looked at, so no onset is given.", "At 633 nm, by axis, ε is −9.7 + 23i at 22° from a, −4.0 + 18i at 24° from c and −0.27 + 20i along b. Depending on the polarisation, the reflectance runs from 54 to 65%, a contrast of 11 points.", "The absorption of a small sphere of it in water has no strong, clear peak between 0.5 and 5 eV, but rises to 76 μm² per μm³ by 5 eV. The sphere's plasmon needs ε₁ near −3.5 and a small ε₂.", "From 0.75 eV to 1.23 eV, ε₁ is negative for one polarisation and positive for another. But to count as hyperbolic it has to be larger in size than ε₂ in both, and no such range is 0.05 eV wide. Within that stretch it comes nearest at 1.04 eV, where ε is −15 + 40i at 7° from c and 5.4 + 49i nearly perpendicular to the bc plane."]}, "run_times": {"this_property": ["r²SCAN single point with independent-particle optics (10 atoms, 324 k-points, 176 bands, k·p interpolation between the k-points): 45 s on 16 vCPUs (AMD EPYC)."]}}